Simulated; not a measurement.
{"formula": "BaCuAs2O7", "space_group": "P2_1/c", "property": "Bader charges", "method": {"name": "r²SCAN+U (U = 3 eV on Cu), with Bader's analysis of the density", "program": "our DFT code", "known_error": "In our tests on over 100 crystals, our DFT code's and VASP's mean charges of an element differed by 0.01 e in the median, and by about 0.3 e at most, in perchlorates, where our DFT code's match a calculation with all the electrons."}, "notes": ["Sites are numbered by element in the order of the structure's list, and are given only where an element's atoms differ by 0.05 e or more.", "A Bader charge is not an oxidation state: in a salt it's usually smaller, and in an alloy it also counts how the atoms share the space.", "Our own script averages the atoms' charges, and gives any maximum of the density on a bond between two like atoms of a non-metal or metalloid to those atoms.", "The remaining notes are on the crystal's structure and ground state.", "In our tests on ten oxides and oxychlorides of divalent Cu, the gap in r²SCAN with a U missed measured ones by 0.4 eV on average, and was from 1.0 too narrow to 0.4 too wide.", "r²SCAN+U can choose the wrong magnetic order, or give one to a crystal that really has none."], "values": {"mean_charges_e": {"Ba": 1.7, "Cu": 1.28, "As": 2.82, "O": -1.23}, "charges_of_unlike_sites_e": {"O1": -1.23, "O2": -1.26, "O3": -1.23, "O4": -1.21, "O5": -1.23, "O6": -1.21, "O7": -1.23}, "mean_basin_volumes_Å3": {"Ba": 23.9, "Cu": 10.9, "As": 7.7, "O": 15.6}}, "structure": {"cell": {"a": 5.781, "b": 8.464, "c": 14.185, "beta": 112.69}, "sites": [["Ba", "4e", -0.0018, 0.1511, 0.2134], ["Cu", "4e", 0.333, 0.6406, 0.6203], ["As", "4e", 0.336, 0.1827, 0.0071], ["As", "4e", 0.4035, 0.0336, 0.6557], ["O", "4e", 0.0981, 0.1593, 0.896], ["O", "4e", 0.1597, 0.0593, 0.6877], ["O", "4e", 0.305, 0.0916, 0.1079], ["O", "4e", 0.3307, 0.1136, 0.5339], ["O", "4e", 0.3349, 0.6241, 0.7624], ["O", "4e", 0.3705, 0.6491, 0.4881], ["O", "4e", 0.4895, 0.6535, 0.1496]], "relaxed_in": "r²SCAN+U (U = 3 eV on Cu)", "starting_structure": "a calculated one from the Materials Project"}, "ground_state": {"method": "r²SCAN+U", "program": "our DFT code", "energy_above_hull_meV_per_atom": 0, "magnetic_order": "antiferromagnetic"}, "run_times": {"this_property": ["Our DFT code, r²SCAN+U single point with Bader charges (44 atoms, 60 k-points, spin-polarised): 2.3 min on 16 vCPUs (AMD EPYC)."]}}